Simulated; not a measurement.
{"formula": "Y3As2S", "space_group": "Immm", "property": "plasma frequency and Fermi velocity", "method": {"name": "r²SCAN", "program": "The DFT code and BoltzTraP2 26.3.1", "known_error": "In our tests on 28 metals, its plasma frequencies missed the measured ones by 13% in the median and were mostly too high, most of all in the magnets Fe and FeSn, at 1.7 and 2.6 times the measured."}, "notes": ["BoltzTraP2 interpolated the bands from 639 irreducible k-points. The sums over the Fermi surface are at 300 K, without spin–orbit coupling. The plasma frequency is Drude's, unscreened. All electrons are taken to have one mean free path λ, which isn't calculated. Correlations that make electrons heavier are left out."], "values": {"plasma_frequency_eV": 4.25, "rms_fermi_velocity_1e5_m_per_s": 8.17, "resistivity_times_mean_free_path_1e-16_ohm_m2": 22.6, "lowest_plasma_frequency_eV": 3.96, "highest_plasma_frequency_eV": 4.45, "resistivity_times_mean_free_path_along_best_axis_1e-16_ohm_m2": 20.9, "resistivity_times_mean_free_path_along_worst_axis_1e-16_ohm_m2": 25.6}, "structure": {"cell": {"a": 4.057, "b": 5.728, "c": 12.144}, "sites": [["Y", "2a", 0, 0, 0], ["Y", "4i", 0, 0, 0.3329], ["As", "4j", 0.5, 0, 0.1665], ["S", "2d", 0.5, 0, 0.5]], "relaxed_in": "r²SCAN", "starting_structure": "a calculated one from the Alexandria database"}, "ground_state": {"method": "r²SCAN", "program": "dft", "energy_above_hull_meV_per_atom": 0, "magnetic_order": "none"}, "notes_on_the_results": {"notes": ["The plasma frequency is 4.45 eV along b, 4.32 along c and 3.96 along a, with a root mean square of 4.25. On their own k-mesh, these sums have 0.24 states per eV and atom at the Fermi level.", "The resistivity times λ is 20.9 × 10⁻¹⁶ Ω m² along b, 21.9 along c and 25.6 along a, with a harmonic mean of 22.6."]}, "run_times": {"this_property": ["r²SCAN single point with band energies (6 atoms, 320 k-points, bands at 98 k-points): 13 s on 4 vCPUs (AMD EPYC).", "r²SCAN single point with band energies, 4 runs (6 atoms, 320 k-points): from 8 s (bands at 320 k-points) to 16 s (bands at 639 k-points) on 16 vCPUs (AMD EPYC), summing to 46 s.", "BoltzTraP2, band interpolation and Boltzmann transport, 3 runs (6 atoms, 3 bands): from 6 s (98 irreducible k-points) to 8 s (639 irreducible k-points) on 4 vCPUs (AMD EPYC), summing to 21 s.", "Together these used 15 vCPU-minutes."]}}